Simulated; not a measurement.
{"film": "amorphous InGaZnO₄", "defect": "an oxygen vacancy", "method": "Plane-wave PAW DFT in VASP 6.6.1, with the potentials In_d, Ga_d_GW, Zn, O and H, at 450 eV, in a periodic amorphous cell of about 72 metal atoms, made self-consistent at the one k-point (¼, ¼, ¼). Each run begins with a rough one in PBEsol, which in a charged cell gives a BRMIX warning, as it starts from neutral atoms. Every run is a single point at a structure that r²SCAN relaxed in our DFT code, in a cell that a learned potential had quenched. A defect's structure is a minimum from a search about one site. It needn't be the lowest there, nor its charge the stable one. The cell has one defect for about 100 O, and a uniform background cancels any charge. Its O are matched to the perfect film's by the least movement, which also names any vacant site, and a distance from the defect is from the nearest of that site and its H. The O K edge is the absorption of X-rays by one O's 1s electron, in the dipole approximation, as the mean of three polarisations. The cell is made self-consistent, without spin, with a whole 1s electron or half of one taken from that O and from the cell, in the meta-GGA r²SCAN or LAK. With that density held, the empty levels are found at four special k-points. A line's energy is its level, plus the cost in total energy of the whole hole in the same functional, plus one constant for each method, which puts crystalline ZnO's highest peak at 537.6 eV, the median of seven published spectra, which span 1.1 eV. Lines are Gaussians, 1 eV wide at half height, and there are no vibrations or excitations of a second electron. Everything is for 528 to 548 eV. The edge is where the cross-section first reaches 0.25 Mb, the mean energy is weighted by it, and a peak is a maximum that stands out by 3% of the highest. An initial-state shift is the depth of r²SCAN's 1s level with no hole, less the mean in the perfect cell. For that, the levels of the half of the atoms that lie furthest from the defect are aligned with the perfect cell's. The O is the hydroxyl's, or at a vacancy the one within 4 Å whose level the vacancy changes most, up or down. It's compared with the O at the same site of the perfect film. A film's spectrum would be the mean over all its O. The initial-state shifts aren't corrected for the charged defect's periodic images or background. In, Ga and Zn count as bonded to O within 2.65, 2.35 and 2.5 Å, and to H within 2.45, 2.2 and 2.25, and H to O within 1.3.", "film's_making": "The film is modelled by 8 cubic, periodic and stoichiometric cells of 168 atoms, with no surface and no hydrogen of their own. A learned potential cooled each from a melt, at 10 K/ps from 1,900 to 700 K, at no pressure. r²SCAN relaxed the cells to zero pressure, though a cube keeps a shear stress of about 1 GPa, and aged them: it put a vacancy (neutral, and +2) or a proton at each O, or a hydride beside each metal atom, relaxed, undid that and relaxed again, and kept any form that was over 0.04 eV lower with no O–O or metal–metal bond. A wider search can still find lower ones. A sputtered or ALD film isn't made so, and its structure may differ.", "known_errors": "At three sites in r²SCAN with a whole hole, a 3×3×3 mesh in place of the four k-points changed the cross-section by 1% on average, and moved the edge and peaks by at most 0.1 eV, though a faint peak can come or go. No larger cell was tried, and no second code has repeated a spectrum.", "lab_check": "Six measured peaks of crystalline β-Ga₂O₃, In₂O₃ and Mg(OH)₂ were compared with our nearest ones. On the scale that we had fixed beforehand, from the highest peaks of ZnO and MgO, r²SCAN's with a whole hole were 1.0 eV off on average, or 30% of the peaks' spacing, which misses our bar of 15%. That matched different peaks of MgO, so after seeing the spectra we set the scale here on ZnO alone. On it the miss is 0.5 eV (15%) with a whole hole in either functional, which is no fresh test. Half a hole does as well on the oxides, but gives no separate first peak in the hydroxide. The heights weren't checked, and we found no measured spectrum of a film like these or of a defect.", "series": "O K edges: oxygen vacancies in amorphous InGaZnO₄", "cell": {"name": "cell 1, site 157", "atoms_with_no_defect": "In24 Ga24 Zn24 O96", "side_Å": 12.93, "film's_density_g/cm³": 5.84}, "charge": "+2", "metals_about_the_vacant_site_in_the_perfect_film": "GaZn2", "atoms_within_4_Å_of_the_defect_or_described_below,_by_their_numbers_in_this_cell,_xyz_in_Å": "the vacant site: 0.00 0.00 0.00; O 146: 1.69 0.35 0.47; Zn 62: 0.24 1.58 1.08; Ga 47: -0.94 0.73 -1.79; O 139: -1.44 1.93 -0.29; O 91: -2.50 -0.61 0.13; O 123: -0.81 -1.04 -2.23; Zn 64: 1.93 -1.42 1.06; Zn 58: -1.87 -0.70 1.92; O 138: -0.85 0.83 2.61; O 87: 0.52 1.48 -2.56; O 106: 1.11 3.06 0.13; Zn 48: 1.84 2.34 -1.45; In 5: -2.27 -2.25 -1.12; Ga 34: -3.21 0.98 -0.48; O 99: -1.18 -2.54 1.96; O 95: 2.33 -2.30 -1.63; O 148: 1.25 -1.43 3.13; O 107: -2.75 0.89 -2.28; Zn 60: 3.10 1.55 1.25; Zn 54: 0.99 0.49 3.55; O 82: 1.51 -3.39 0.71; O 124: 1.77 2.02 2.70; Ga 38: 1.05 -3.53 -1.15; O 132: -0.78 -3.65 -1.22", "about_this_form": ["A wider search in r²SCAN has since found a lower form at this site and charge."], "O": "atom 139", "is": "the most changed O within 4 Å", "neighbours_(and_how_many_O_each_metal_has)": "Ga at 1.97 Å (4 O), Ga at 1.99 Å (4 O), Ga at 2.02 Å (4 O), Zn at 2.20 Å (5 O)", "from_the_defect_Å": 2.43, "in_the_perfect_film": "Ga at 1.86 Å (4 O), Ga at 1.88 Å (4 O), Zn at 2.05 Å (5 O)", "moved_from_there_Å": 0.88, "initial-state_shift_in_r²SCAN_eV": 0.94, "of_which_the_change_from_the_perfect_film_eV": 1.05, "absorption_in_the_perfect_film": {"cross-section_in_Mb_at_every_0.5_eV_from_528_eV": {"r²SCAN, whole hole": "0.00 0.00 0.00 0.00 0.00 0.00 0.02 0.07 0.20 0.38 0.59 0.76 0.89 1.07 1.04 0.86 0.79 0.80 0.75 0.68 0.74 0.81 0.73 0.67 0.67 0.65 0.57 0.52 0.51 0.49 0.47 0.43 0.37 0.35 0.33 0.30 0.30 0.31 0.31 0.28 0.25", "r²SCAN, half a hole": "0.00 0.00 0.00 0.00 0.00 0.02 0.05 0.11 0.20 0.34 0.48 0.58 0.76 0.96 1.04 0.99 0.93 0.90 0.87 0.86 0.94 0.95 0.86 0.84 0.87 0.82 0.74 0.72 0.70 0.67 0.61 0.54 0.50 0.45 0.40 0.38 0.37 0.37 0.34 0.29 0.30", "LAK, whole hole": "0.00 0.00 0.00 0.00 0.00 0.01 0.03 0.09 0.21 0.39 0.59 0.76 0.89 1.05 0.99 0.82 0.76 0.77 0.73 0.65 0.70 0.76 0.69 0.64 0.65 0.64 0.57 0.52 0.50 0.47 0.45 0.41 0.37 0.35 0.32 0.30 0.30 0.30 0.30 0.27 0.24"}, "peaks_in_eV_(and_Mb)": {"r²SCAN, whole hole": "534.7 (1.10), 538.5 (0.81)", "r²SCAN, half a hole": "535.0 (1.04), 538.3 (0.96), 540.0 (0.87)", "LAK, whole hole": "534.6 (1.07), 538.5 (0.76)"}, "edge_eV": {"r²SCAN, whole hole": 532.15, "r²SCAN, half a hole": 532.19, "LAK, whole hole": 532.11}, "mean_energy_eV": {"r²SCAN, whole hole": 538.62, "r²SCAN, half a hole": 539.03, "LAK, whole hole": 538.6}}, "absorption_with_the_defect": {"cross-section_in_Mb_at_every_0.5_eV_from_528_eV": {"r²SCAN, whole hole": "0.00 0.00 0.00 0.00 0.00 0.00 0.00 0.02 0.08 0.27 0.73 1.36 1.54 1.23 1.03 0.89 0.72 0.58 0.52 0.53 0.57 0.62 0.66 0.69 0.63 0.58 0.57 0.51 0.46 0.42 0.43 0.47 0.45 0.41 0.34 0.31 0.34 0.35 0.37 0.41 0.45", "r²SCAN, half a hole": "0.00 0.00 0.00 0.00 0.00 0.00 0.01 0.04 0.11 0.26 0.55 1.02 1.37 1.44 1.32 1.19 0.98 0.76 0.67 0.66 0.68 0.71 0.82 0.84 0.77 0.77 0.72 0.64 0.55 0.54 0.58 0.59 0.55 0.45 0.39 0.41 0.41 0.41 0.44 0.50 0.50", "LAK, whole hole": "0.00 0.00 0.00 0.00 0.00 0.00 0.00 0.02 0.10 0.34 0.85 1.40 1.43 1.14 0.97 0.82 0.67 0.54 0.50 0.51 0.57 0.60 0.62 0.64 0.60 0.58 0.57 0.51 0.46 0.41 0.42 0.45 0.43 0.39 0.33 0.32 0.35 0.37 0.37 0.41 0.43"}, "peaks_in_eV_(and_Mb)": {"r²SCAN, whole hole": "533.8 (1.56), 539.4 (0.69), 543.5 (0.47)", "r²SCAN, half a hole": "534.4 (1.45), 539.3 (0.85), 543.2 (0.59)", "LAK, whole hole": "533.7 (1.49), 539.4 (0.64), 543.5 (0.45)"}, "edge_eV": {"r²SCAN, whole hole": 532.47, "r²SCAN, half a hole": 532.48, "LAK, whole hole": 532.37}, "mean_energy_eV": {"r²SCAN, whole hole": 538.59, "r²SCAN, half a hole": 538.89, "LAK, whole hole": 538.57}}, "change_from_the_perfect_film_eV": {"edge": {"r²SCAN, whole hole": 0.31, "r²SCAN, half a hole": 0.29, "LAK, whole hole": 0.25}, "mean energy": {"r²SCAN, whole hole": -0.03, "r²SCAN, half a hole": -0.14, "LAK, whole hole": -0.03}}, "run_times": ["r²SCAN ground state, with core levels and field gradients, in VASP, 2 runs (167 to 168 atoms): 577 to 661 s each on 16 vCPUs (AMD EPYC, Intel Xeon).", "r²SCAN single point with a core hole, and its absorption at that density, in VASP, 2 runs (167 to 168 atoms): 2,176 to 2,955 s each on 16 vCPUs (AMD EPYC).", "r²SCAN single point with half a core hole, and its absorption at that density, in VASP, 2 runs (167 to 168 atoms): 2,142 to 2,367 s each on 16 vCPUs (AMD EPYC).", "LAK single point with a core hole, and its absorption at that density, in VASP, 2 runs (167 to 168 atoms): 1,871 to 3,005 s each on 16 vCPUs (AMD EPYC).", "LAK ground state, with core levels and field gradients, in VASP, 2 runs (167 to 168 atoms): 547 to 591 s each on 16 vCPUs (AMD EPYC, Intel Xeon)."]}